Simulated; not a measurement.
{"formula": "MoFe6Al5", "space_group": "Cmmm", "property": "Bader charges", "method": {"name": "r²SCAN, with Bader's analysis of the density", "program": "our DFT code", "known_error": "In our tests on over 100 crystals, our DFT code's and VASP's mean charges of an element differed by 0.01 e in the median, and by about 0.3 e at most, in perchlorates, where our DFT code's match a calculation with all the electrons."}, "notes": ["Sites are numbered by element in the order of the structure's list, and are given only where an element's atoms differ by 0.05 e or more.", "A Bader charge is not an oxidation state: in a salt it's usually smaller, and in an alloy it also counts how the atoms share the space.", "Our own script averages the atoms' charges, and gives any maximum of the density on a bond between two like atoms of a non-metal or metalloid to those atoms.", "Electrons between the atoms, as in an electride, count as an atom's unless the density has a maximum there.", "The remaining notes are on the crystal's structure and ground state.", "r²SCAN puts the magnetic metals Cr, Fe and Co too low in energy beside many of their compounds, so one that has been made can seem unstable, most of all where that element is among its competing phases.", "r²SCAN can give a metal moments that are too large, or that the real one lacks, and can choose the wrong order."], "caution": "The crystal's structure or ground state is in some doubt; see the notes after the results.", "values": {"mean_charges_e": {"Mo": 0.14, "Fe": -1.35, "Al": 1.59}, "charges_of_unlike_sites_e": {"Al1": 1.5, "Al2": 1.66, "Al3": 1.55}, "mean_basin_volumes_Å3": {"Mo": 14.9, "Fe": 16.7, "Al": 6.8}}, "structure": {"cell": {"a": 4.111, "b": 12.39, "c": 5.857}, "sites": [["Mo", "2a", 0, 0, 0], ["Fe", "4l", 0, 0.5, 0.2491], ["Fe", "8n", 0, 0.1684, 0.2489], ["Al", "2d", 0, 0, 0.5], ["Al", "4i", 0, 0.335, 0], ["Al", "4j", 0, 0.3358, 0.5]], "relaxed_in": "r²SCAN", "starting_structure": "a guess, made by putting other elements into a known structure and scaling its cell"}, "ground_state": {"method": "r²SCAN", "program": "our DFT code", "energy_above_hull_meV_per_atom": 119, "magnetic_order": "antiferromagnetic"}, "notes_on_the_results": {"notes": ["The remaining notes are on the crystal's structure and ground state.", "Another structure of this formula, one from Alexandria in space group C2/m, lies 11 meV per atom below the crystal.", "In its magnetic order, a distortion shifts atoms by up to 0.03 Å, which is averaged out in the structure that is given."]}, "run_times": {"this_property": ["Our DFT code, r²SCAN single point with Bader charges (24 atoms, 288 k-points, spin-polarised): 2.1 min on 16 vCPUs (Intel Xeon)."]}}